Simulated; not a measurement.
{"formula": "C22H20N6O10Zn", "space_group": "P-1", "property": "orbital make-up of the electronic states", "method": {"name": "r²SCAN+rVV10, with Löwdin's projections of the states", "program": "our DFT code", "known_error": "In our tests on 61 crystals, our DFT code and VASP agreed within 0.05 eV on a centre and 1 point on a share nine times in ten, but another choice of orbitals often changes a share by 10 to 60% of itself, and typically moves a centre by 0.1 eV, or by 0.3 for an early metal's d and 0.7 for a metal's p."}, "notes": ["Our DFT code projects the states on free atoms' orbitals, made orthogonal by Löwdin's method, and our own script averages over energy, so counts and shares are approximate.", "A shell's centre is the mean energy of the middle 80% of its filled states, over all its element's atoms, and its marks are the means around their 10% and 90% points. Its count includes its share of the bonds, so a formally empty shell has one too.", "In our tests against measurement (in arXiv:1505.05245 and arXiv:2007.11150), r²SCAN put the d states of Zn and Cd 1.6 to 3.2 eV too high.", "Energies are from the valence-band top, and states are counted down to −12 eV, or −17 for Zn 3d. A shell may have gaps between its marks, so its centre is a mean and needn't be a level. Weight in a distant band can pull a mark far out, and the centre too.", "The shares of the highest filled and the lowest empty state are means over any states that are degenerate with them. Those within 0.3 eV can differ, since a flatter band nearby can outweigh that state.", "The rest of the states lies in shells that aren't named, such as most elements' outer s, or in no orbital, as between the atoms. Most metals' empty p shells aren't projected on, so their neighbours' counts and shares take in part of that weight.", "The remaining notes are on the crystal's structure and ground state.", "In a crystal of molecules, the gap in r²SCAN+rVV10 was typically 35 to 45% narrower than by G₀W₀ in our tests."], "caution": "Some of these results are doubtful; see the notes after them.", "values": {"filled_shells": {"Zn 3d": {"electrons_per_atom": 10.0, "centre_eV": -4.42, "lower_mark_eV": -5.7, "upper_mark_eV": -2.3}, "C 2p": {"electrons_per_atom": 2.6, "centre_eV": -5.41, "lower_mark_eV": -10.4, "upper_mark_eV": -1.1}, "O 2p": {"electrons_per_atom": 4.8, "centre_eV": -4.01, "lower_mark_eV": -8.4, "upper_mark_eV": -1.4}, "N 2p": {"electrons_per_atom": 3.6, "centre_eV": -5.01, "lower_mark_eV": -10.3, "upper_mark_eV": -1.3}, "H 1s": {"electrons_per_atom": 0.6, "centre_eV": -6.74, "lower_mark_eV": -10.5, "upper_mark_eV": -3.3}}, "shares_within_0.3_eV_of_the_valence_band_top_percent": {"C 2p": 85, "N 2p": 14, "the rest": 1}, "shares_within_0.3_eV_of_the_conduction_band_bottom_percent": {"C 2p": 76, "N 2p": 19, "O 2p": 2, "the rest": 3}, "shares_of_the_highest_filled_state_percent": {"C 2p": 86, "N 2p": 13, "the rest": 1}, "shares_of_the_lowest_empty_state_percent": {"C 2p": 76, "N 2p": 19, "O 2p": 2, "the rest": 4}}, "structure": {"cell": {"a": 4.942, "b": 6.467, "c": 18.606, "alpha": 93.73, "beta": 97.87, "gamma": 110.58}, "sites": [["Zn", "1a", 0, 0, 0], ["C", "2i", 0.0285, 0.6679, 0.6068], ["C", "2i", 0.0244, 0.6263, 0.9106], ["C", "2i", 0.0187, 0.9628, 0.6804], ["C", "2i", 0.1657, 0.99, 0.3731], ["C", "2i", 0.1539, 0.2959, 0.4503], ["C", "2i", 0.1875, 0.2974, 0.1329], ["C", "2i", 0.2547, 0.1201, 0.4413], ["C", "2i", 0.3462, 0.3652, 0.2034], ["C", "2i", 0.3689, 0.5396, 0.2613], ["C", "2i", 0.4349, 0.0854, 0.1534], ["C", "2i", 0.4389, 0.0778, 0.5019], ["O", "2i", 0.0822, 0.4668, 0.8827], ["O", "2i", 0.1382, 0.7297, 0.9737], ["O", "2i", 0.2137, 0.6655, 0.2449], ["O", "2i", 0.3365, 0.2102, 0.9478], ["O", "2i", 0.477, 0.4334, 0.6794], ["N", "2i", 0.1169, 0.7963, 0.6712], ["N", "2i", 0.2466, 0.1229, 0.1029], ["N", "2i", 0.4994, 0.2275, 0.2145], ["H", "2i", 0.111, 0.5336, 0.6024], ["H", "2i", 0.0923, 0.0637, 0.7333], ["H", "2i", 0.0914, 0.6159, 0.1934], ["H", "2i", 0.2349, 0.8524, 0.361], ["H", "2i", 0.2178, 0.4022, 0.502], ["H", "2i", 0.2796, 0.3318, 0.9303], ["H", "2i", 0.3509, 0.7691, 0.7369], ["H", "2i", 0.4733, 0.1815, 0.5533], ["H", "2i", 0.5329, 0.2681, 0.9779], ["H", "2i", 0.5286, 0.9596, 0.1455]], "relaxed_in": "r²SCAN+rVV10", "starting_structure": "a measured one from the Crystallography Open Database"}, "ground_state": {"method": "r²SCAN+rVV10", "program": "our DFT code", "energy_above_hull_meV_per_atom": 176, "magnetic_order": "none"}, "notes_on_the_results": {"notes": ["What a shell has below the lowest energy that is counted, as in the 2s bands of N, O and F, is left out, so its count can be short. That limit may run through a band here, so the marks and centres of C 2p, N 2p and H 1s may depend on it.", "The remaining notes are on the crystal's structure and ground state.", "Its volume ends 6% smaller than in the measured structure from which it began. The calculation leaves out thermal and zero-point expansion."]}, "run_times": {"this_property": ["Our DFT code, r²SCAN+rVV10 single point with density of states (59 atoms, 72 k-points, 324-point k-mesh for the density of states): 3.9 min on 16 vCPUs (Intel Xeon)."]}}